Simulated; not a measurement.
{"formula": "BaBi2O6", "space_group": "P-31m", "property": "elastic stiffness", "method": {"name": "r²SCAN, from the stresses under strains of about 1% with the atoms relaxed, at 0 K", "program": "dft", "known_error": "In our tests of r²SCAN on semiconductors and insulators without moments, the bulk modulus was typically 6% from the measured one (167 crystals), and the shear modulus 4%, mostly too high (57)."}, "notes": ["The constants are the independent ones, in Voigt's notation, with x along a and y in the plane of a and b.", "The first three moduli are a polycrystal's, as Hill's means of Reuss's and Voigt's bounds, and they give the sound speeds and the Debye temperature. The hydrostatic bulk modulus is a single crystal's, in the limit of zero pressure. The minimum conductivity is Cahill's estimate of what vibrations alone would carry in the same solid fully disordered, at high temperature, and isn't the crystal's.", "An elastically stable crystal can still have unstable vibrations.", "The values leave out spin–orbit coupling.", "The remaining notes are on the crystal's structure and ground state.", "The gap in r²SCAN is typically 20 to 30% too narrow, by our tests."], "caution": "The crystal's structure or ground state is in some doubt; see the notes after the results.", "values": {"bulk_modulus_GPa": 76.9, "shear_modulus_GPa": 32.0, "young_modulus_GPa": 84.2, "poisson_ratio": 0.32, "elastically_stable": true, "elastic_constants_GPa": {"C11": 161, "C12": 87.0, "C13": 44.4, "C33": 81.6, "C44": 29.9, "C15": 12.4}, "density_g_per_cm3": 6.87, "hydrostatic_bulk_modulus_GPa": 69.8, "bulk_modulus_bounds_GPa": [69.8, 84.0], "shear_modulus_bounds_GPa": [29.3, 34.6], "universal_anisotropy_index": 1.1, "bulk_over_shear_modulus": 2.41, "young_moduli_along_x_y_z_GPa": [97.1, 97.1, 65.7], "linear_compressibilities_along_x_y_z_per_TPa": [2.28, 2.28, 9.78], "longitudinal_sound_speed_km_per_s": 4.17, "transverse_sound_speed_km_per_s": 2.16, "mean_sound_speed_km_per_s": 2.41, "debye_temperature_K": 277, "minimum_lattice_thermal_conductivity_W_per_m_K": 0.7}, "structure": {"cell": {"a": 5.606, "c": 5.781}, "sites": [["Ba", "1a", 0, 0, 0], ["Bi", "2d", "1/3", "2/3", 0.5], ["O", "6k", 0.3804, 0, 0.295]], "relaxed_in": "r²SCAN", "starting_structure": "a calculated one, made by putting other elements into a structure from the Materials Project or the Crystallography Open Database and relaxing it with the learned potential PET-OMat"}, "ground_state": {"method": "r²SCAN", "program": "dft", "energy_above_hull_meV_per_atom": 0, "magnetic_order": "none"}, "notes_on_the_results": {"notes": ["The remaining notes are on the crystal's structure and ground state.", "Learned potentials relaxed some other structures of this formula and put them higher, and DFT didn't calculate them, so one may still be lower."]}, "run_times": {"this_property": ["r²SCAN relaxation in a fixed cell for the elastic constants, 4 runs (9 atoms, 5×5×5 k-mesh): from 10 s (5 steps) to 17 s (4 steps) on 16 vCPUs, summing to 54 s.", "r²SCAN relaxation in a fixed cell for the elastic constants (9 atoms, 5×5×5 k-mesh, 1 step): 4 s on 4 vCPUs (AMD EPYC).", "Together these used 15 vCPU-minutes."]}}